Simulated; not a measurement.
{"formula": "Th(SO4)(OH)2", "space_group": "Pnma", "property": "refractive index and optical absorption", "method": {"name": "r²SCAN by independent particles, moved to HSE06's gap, without excitons, local fields, phonons or spin–orbit coupling", "program": "dft", "known_error": "In our tests on 54 crystals with direct gaps over 1.2 eV, it missed the refractive index measured below the gap by 3% on average, while Abbe numbers were about a quarter too high, and absorption near the edge was often only half the measured."}, "notes": ["The onsets share the error of HSE06's gap. In our tests on 19 crystals other than halides to which it gave over 6 eV, HSE06 missed the measured gap, mostly an edge of absorption, by 0.65 eV on average, and was usually too narrow.", "Coordinates of k are in the reciprocal axes of the conventional cell.", "The remaining notes are on the crystal's structure and ground state.", "The gap in r²SCAN is typically 20 to 30% too narrow, by our tests."], "structure": {"cell": {"a": 11.752, "b": 6.065, "c": 7.11}, "sites": [["Th", "4c", 0.0633, 0.25, 0.1484], ["H", "8d", 0.1603, -0.0178, 0.8338], ["S", "4c", 0.3609, 0.25, 0.948], ["O", "4c", 0.272, 0.25, 0.0956], ["O", "4c", 0.4735, 0.25, 0.0375], ["O", "8d", 0.0881, 0.5023, 0.8979], ["O", "8d", 0.1539, 0.5516, 0.3297]], "relaxed_in": "r²SCAN", "starting_structure": "a measured one from the Crystallography Open Database"}, "values": {"refractive_index_at_long_wavelengths": 1.65, "electronic_permittivity": 2.72, "refractive_index_at_589_nm": 1.66, "refractive_index_at_589_nm_by_polarisation": {"along a": 1.67, "along b": 1.67, "along c": 1.65}, "birefringence_at_long_wavelengths": 0.019, "birefringence_at_589_nm": 0.019, "abbe_number": 67, "onset_of_direct_absorption_at_1_per_μm_eV": 7.44, "onset_above_band_gap_eV": 0.09, "onset_of_direct_absorption_at_10_per_μm_eV": 7.56, "direct_absorption_at_589_nm_per_μm": 0, "efficiency_of_an_ideal_solar_cell_0.5_μm_thick_by_direct_absorption_percent": 0.0}, "ground_state": {"method": "r²SCAN", "program": "dft", "energy_above_hull_meV_per_atom": 0, "magnetic_order": "none"}, "notes_on_the_results": {"notes": ["Every transition is moved up by 1.57 eV, which makes the least direct gap 7.41 eV, as in HSE06. The band gap in HSE06 is 7.35 eV, and without phonons nothing is absorbed between the two.", "The transition across r²SCAN's least direct gap, at the zone-boundary point k = (0, 0, 0.5), is weak: its Kane energy 2|p|²/m is 0.03 eV, as a mean over polarisations (0.00 along a, 0.10 along b and 0.00 along c). Several states lie at each end, and the Kane energy is summed over those at one end. The first transition at that point whose mean Kane energy is 1 eV or more lies 0.57 eV higher.", "Some polarisation reaches 1 per μm at 7.42 eV, and at 7.53 eV all of them do, a spread of 0.12 eV. By axis, it is first reached at 7.53 eV along a, 7.42 eV along b and 7.53 eV along c.", "Up to 14 eV, the mean ε₂, smoothed, has peaks of 2.3 at 8.1 eV, 2.9 at 10.6 eV and 3.9 at 12.4 eV."]}, "run_times": {"this_property": ["HSE06 single point with band energies (40 atoms, 12 k-points, bands at 7 k-points): 47 s on 16 vCPUs (AMD EPYC).", "r²SCAN single point with independent-particle optics (40 atoms, 36 k-points, 168 empty bands): 17 min on 4 vCPUs (AMD EPYC).", "r²SCAN single point with independent-particle optics (40 atoms, 36 k-points, 1 k-point for the optics, 126 empty bands): 18 s on 16 vCPUs (AMD EPYC).", "Together these used 84 vCPU-minutes."]}}